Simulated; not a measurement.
{"formula": "La6FeGa2", "space_group": "P-62m", "property": "Bader charges", "method": {"name": "r²SCAN, with Bader's analysis of the density", "program": "our DFT code", "known_error": "In our tests on over 100 crystals, our DFT code's and VASP's mean charges of an element differed by 0.01 e in the median, and by about 0.3 e at most, in perchlorates, where our DFT code's match a calculation with all the electrons."}, "notes": ["Sites are numbered by element in the order of the structure's list, and are given only where an element's atoms differ by 0.05 e or more.", "A Bader charge is not an oxidation state: in a salt it's usually smaller, and in an alloy it also counts how the atoms share the space.", "Our own script averages the atoms' charges, and gives any maximum of the density on a bond between two like atoms of a non-metal or metalloid to those atoms.", "Electrons between the atoms, as in an electride, count as an atom's unless the density has a maximum there.", "The remaining notes are on the crystal's structure and ground state.", "r²SCAN puts the magnetic metals Cr, Fe and Co too low in energy beside many of their compounds, so one that has been made can seem unstable, most of all where that element is among its competing phases.", "r²SCAN can give a metal moments that are too large, or that the real one lacks, and can choose the wrong order."], "caution": "The crystal's structure or ground state is in some doubt; see the notes after the results.", "values": {"mean_charges_e": {"La": 0.85, "Fe": -1.59, "Ga": -1.76}, "charges_of_unlike_sites_e": {"La1": 1.05, "La2": 0.65}, "mean_basin_volumes_Å3": {"La": 28.1, "Fe": 28.7, "Ga": 34.2}}, "structure": {"cell": {"a": 8.126, "c": 4.64}, "sites": [["La", "3f", 0.42, 0, 0], ["La", "3g", 0.7625, 0, 0.5], ["Fe", "1a", 0, 0, 0], ["Ga", "2d", "1/3", "2/3", 0.5]], "relaxed_in": "r²SCAN", "starting_structure": "a calculated one from the Alexandria database"}, "ground_state": {"method": "r²SCAN", "program": "our DFT code", "energy_above_hull_meV_per_atom": 56, "magnetic_order": "antiferromagnetic"}, "notes_on_the_results": {"notes": ["The remaining notes are on the crystal's structure and ground state.", "The crystal's relaxation moved far from the starting structure.", "A non-collinear magnetic order, of which none was calculated, is likely to be lower.", "In its magnetic order, a distortion shifts atoms by up to 0.02 Å, which is averaged out in the structure that is given."]}, "run_times": {"this_property": ["Our DFT code, r²SCAN single point with Bader charges (18 atoms, 180 k-points, spin-polarised): 91 s on 16 vCPUs (Intel Xeon)."]}}